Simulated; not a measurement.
{"formula": "PSe", "space_group": "P2_1/c", "property": "lattice thermal conductivity", "of": {"temperature_K": 300}, "method": {"name": "the phonons' Boltzmann equation with three-phonon, four-phonon and isotope scattering, and wave-like tunnelling between branches, on forces from r²SCAN+rVV10", "program": "The DFT code, phono3py 4.13 and FourPhonon 1.3, with our own scripts for the force constants", "known_error": "In our test of r²SCAN+rVV10 near 300 K on 14 crystals of layers or chains, and none of molecules, it was typically a factor of 1.4 from the measured value, and mostly too high."}, "notes": ["The conductivity is a mean over directions, for the perfect lattice as it is at 0 K, whether or not that survives to this temperature.", "The force constants were fitted to the forces in 70 randomly displaced supercells, with Born charges found by perturbation theory with r²SCAN.", "Across weak bonds the value is the least sure: in three layered crystals, other random supercells moved it by 11 to 24%, and the ratio of the best direction to the worst by up to 37%.", "The strongest bonds set the cubic forces' share, which says little of a loosely held atom.", "The carriers' medians are weighted by the heat that each mode carries, and that of the free path needn't be the product of the other two. These medians follow whichever modes still carry the heat, so more scattering can raise them.", "The carriers' speed along a direction is only its part that way, and the figures that name no direction are of the mean.", "Branches are counted from the lowest at each wavevector.", "The phonons' mesh has 175 wavevectors, and a listed mode's share of the heat is that of all its equivalent wavevectors together. The modes nearest Γ also stand for the longer waves that the mesh misses, so their shares, and those of the lowest frequencies, depend on the mesh. The four-phonon rates are sampled at random, so the lifetime and share of a mode that is scattered mostly that way can be far off.", "Tunnelling between branches is in the conductivity, and is left out of the shares of the heat and of the medians.", "An element's sites are numbered in the order in which the structure lists them.", "Wavevectors q are in the reciprocal axes of the conventional cell.", "The remaining notes are on the crystal's structure and ground state.", "The gap in r²SCAN+rVV10 is typically 20 to 30% too narrow, by our tests."], "caution": "The crystal's structure or ground state is in some doubt; see the notes after the results.", "values": {"conductivity_W_per_m_K": 0.73, "conductivity_by_axis_W_per_m_K": {"a": 0.34, "b": 1.6, "c": 0.3}, "isotopically_pure_conductivity_W_per_m_K": 0.76, "conductivity_in_100_nm_grains_W_per_m_K": 0.63, "conductivity_by_axis_within_one_100_nm_grain_W_per_m_K": {"a": 0.3, "b": 1.3, "c": 0.26}, "frequency_below_which_heat_is_carried_in_100_nm_grains_cm-1": {"50%": 33, "90%": 132}, "percent_of_heat_by_the_lowest_three_branches_in_100_nm_grains": 32, "lattice_thermal_diffusivity_mm2_per_s": 0.52, "isochoric_heat_capacity_MJ_per_m3_K": 1.4, "heat_carriers": {"median_free_path_nm": 11, "median_speed_km_per_s": 1.3, "median_lifetime_ps": 7.8, "percent_of_heat_capacity_that_carries_half_the_heat": 1.4}, "heat_carriers_along_the_best_direction": {"median_speed_km_per_s": 1.2, "median_lifetime_ps": 7.1, "percent_of_heat_capacity_that_carries_half_the_heat": 1.3}, "heat_carriers_along_the_worst_direction": {"median_speed_km_per_s": 0.85, "median_lifetime_ps": 12, "percent_of_heat_capacity_that_carries_half_the_heat": 0.23}, "frequency_below_which_heat_is_carried_cm-1": {"50%": 32, "90%": 126}, "percent_of_heat_by_frequency_cm-1": {"0 to 20": 21, "20 to 40": 46, "40 to 60": 9, "60 to 80": 6, "80 to 100": 1, "100 to 120": 5, "120 to 140": 4, "140 to 160": 1, "160 to 180": 1, "over 180": 5}, "percent_of_heat_by_branch": {"1": 11, "2": 11, "3": 14, "4": 13, "5": 7, "6": 5, "7 to 96": 38}, "modes_that_carry_the_most_heat": [{"branch": 4, "at": "q = (1/5, 1/7, 0)", "equivalent_wavevectors": 4, "frequency_cm-1": 29, "speed_km_per_s": 3.7, "lifetime_ps": 17, "percent_of_heat": 6.5}, {"branch": 3, "at": "q = (0, 1/7, 0)", "equivalent_wavevectors": 2, "frequency_cm-1": 28, "speed_km_per_s": 4.0, "lifetime_ps": 22, "percent_of_heat": 6.1}, {"branch": 4, "at": "q = (1/5, 1/7, −1/5)", "equivalent_wavevectors": 4, "frequency_cm-1": 29, "speed_km_per_s": 3.0, "lifetime_ps": 10, "percent_of_heat": 2.7}, {"branch": 3, "at": "q = (1/5, 0, −1/5)", "equivalent_wavevectors": 2, "frequency_cm-1": 15, "speed_km_per_s": 2.1, "lifetime_ps": 20, "percent_of_heat": 1.4}, {"branch": 3, "at": "q = (0, 0, 1/5)", "equivalent_wavevectors": 2, "frequency_cm-1": 16, "speed_km_per_s": 2.3, "lifetime_ps": 17, "percent_of_heat": 1.4}, {"branch": 6, "at": "q = (2/5, 1/7, 0)", "equivalent_wavevectors": 4, "frequency_cm-1": 33, "speed_km_per_s": 2.7, "lifetime_ps": 8.4, "percent_of_heat": 1.3}, {"branch": 2, "at": "q = (1/5, 1/7, −1/5)", "equivalent_wavevectors": 4, "frequency_cm-1": 16, "speed_km_per_s": 1.7, "lifetime_ps": 16, "percent_of_heat": 1.2}, {"branch": 5, "at": "q = (1/5, 1/7, 1/5)", "equivalent_wavevectors": 4, "frequency_cm-1": 32, "speed_km_per_s": 2.4, "lifetime_ps": 9.4, "percent_of_heat": 1.2}], "heat_capacity_weighted_anharmonic_linewidth_percent_of_frequency": 1.7, "cubic_forces_at_classical_thermal_displacements_percent_of_harmonic": 15, "four_phonon_percent_of_heat_carrying_phonons_scattering": 15, "tunnelling_percent_of_conductivity": 14}, "structure": {"cell": {"a": 11.145, "b": 7.328, "c": 11.443, "beta": 115.52}, "sites": [["P", "4e", 0.17, 0.1941, 0.2413], ["P", "4e", 0.1747, 0.6295, 0.3061], ["P", "4e", 0.2648, 0.0062, 0.1565], ["P", "4e", 0.3271, 0.6922, 0.9467], ["Se", "4e", 0.1059, 0.7141, 0.6149], ["Se", "4e", 0.1945, 0.0521, 0.428], ["Se", "4e", 0.3274, 0.0801, 0.8069], ["Se", "4e", 0.4393, 0.6078, 0.8308]], "relaxed_in": "r²SCAN+rVV10", "starting_structure": "a calculated one from the Materials Project"}, "ground_state": {"method": "r²SCAN+rVV10", "program": "dft", "energy_above_hull_meV_per_atom": 0, "magnetic_order": "none"}, "notes_on_the_results": {"notes": ["The conductivity would be 19% higher without four-phonon scattering, and 1% lower in the relaxation-time approximation.", "Our own correction for the longest sound waves, which phono3py's mesh samples poorly, gives 11% of the conductivity.", "The grains' walls are taken to scatter every phonon. The conductivity in grains includes 0.10 W/(m K) of tunnelling, which was calculated again with the walls' scattering added to the modes' widths. The values by axis within one grain include tunnelling.", "Tunnelling isn't calculated again for the mean values without four-phonon scattering and with one isotope of each element, but is held at 0.10 W/(m K).", "By the fitted force constants, the lowest optical mode at Γ is 23 cm⁻¹, with 75% of its kinetic energy on Se (20% on Se4 and 20% on Se1) and 25% on P; and the lowest mode of the waves that double the cell, at q = (0, 0, 1/2), is 15 cm⁻¹, with 72% of its kinetic energy on Se (19% on Se1 and 18% on Se2) and 28% on P. Under 40 cm⁻¹ the fit can be off by tens of cm⁻¹, and can hide a weak instability. A mode can be low because its atoms are heavy, so these shares needn't show which atom is held most loosely.", "A separate calculation of its harmonic spectrum, by frozen waves, found no imaginary mode at its own wavevectors.", "The remaining notes are on the crystal's structure and ground state.", "Learned potentials relaxed some other structures of this formula and put them higher, and DFT didn't calculate them, so one may still be lower."]}, "run_times": {"this_property": ["Drawing of randomly displaced supercells: 4 s on 4 vCPUs (AMD EPYC).", "r²SCAN+rVV10 single point, 74 runs: from 16 s (96 atoms, 4 k-points) to 1.7 min (160 atoms, 2×2×2 k-mesh) on 16 vCPUs, summing to 48 min.", "r²SCAN DFPT permittivity and Born charges with their ground state (32 atoms, 24 k-points, further k-points of its own for the field's response): 85 s on 16 vCPUs (AMD EPYC).", "phono3py and FourPhonon, phonon Boltzmann transport with three-phonon scattering and randomly sampled four-phonon processes, after a fit of force constants to given forces (32 atoms, 175 three-phonon q-points): 9.1 min on 16 vCPUs (Intel Xeon).", "Together these used 16 vCPU-hours."]}}